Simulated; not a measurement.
{"formula": "Nb3C2", "space_group": "Fddd", "property": "optical response and colour of a metal", "method": {"name": "r²SCAN", "program": "dft", "known_error": "In our tests on 21 metals, its reflectance near 633 nm missed the measured one by 4 percentage points in the median, but by 19 to 28 in copper, TiN and AuAl₂, and in an earlier test by 38 in VN."}, "notes": ["The spectrum is that of independent particles, without local fields or spin–orbit coupling. The free electrons' damping isn't calculated, but taken as 0.1 eV. The transitions between bands are smeared by 0.1 eV, and their lifetimes, which would smooth peaks and dips, are left out.", "A reflectance is a flat surface's at normal incidence, and the colour is that of its mirror reflection in daylight. They and ε are means over polarisations. The film is free-standing and has that mean ε, and the sunlight is AM1.5G. The sphere is far smaller than the wavelength, and a value for a range is a mean over photon energy.", "The lowest plasmon is taken as the first energy at which ε₁ rises through zero with an ε₂ under 2, or under 5 if that zero is sharp. The strongest peak of energy loss can lie far higher. Over 8 eV ε₁ often grazes zero, so the plasmon can be many eV wide, and another zero could have counted. Its energy hasn't been tested against measurement."], "caution": "The crystal's structure or ground state is in some doubt; see the notes after the results.", "structure": {"origin_choice": 2, "cell": {"a": 6.24, "b": 8.922, "c": 18.857}, "sites": [["Nb", "16e", 0.3701, 0.125, 0.125], ["Nb", "32h", 0.122, 0.3684, 0.2059], ["C", "16g", 0.125, 0.125, 0.0432], ["C", "16g", 0.125, 0.125, 0.374]], "relaxed_in": "r²SCAN", "starting_structure": "a calculated one from the Alexandria database"}, "values": {"unscreened_plasma_energy_of_free_electrons_eV": 2.82, "least_unscreened_plasma_energy_over_polarisations_eV": 2.31, "polarisation_of_plasmon_and_onset": "along b", "lowest_plasmon_eV": 22.64, "interband_onset_eV": null, "reflectance_percent": {"450 nm": 50, "550 nm": 52, "633 nm": 52, "650 nm": 52}, "permittivity_at_633_nm": {"ε1": 5.3, "ε2": 23}, "interband_ε2": {"0.5 eV": 76, "0.75 eV": 38, "1 eV": 28, "1.25 eV": 27, "1.5 eV": 26, "2 eV": 22, "3 eV": 15, "5 eV": 12}, "colour_CIELAB": {"L*": 77, "a*": -1, "b*": 2, "C*": 2}, "sunlight_absorbed_by_an_opaque_piece_percent": 45, "daylight_through_a_10_nm_film_percent": 21, "width_of_hyperbolic_range_eV": 0.0, "absorption_of_a_small_sphere_in_water_um2_per_um3": {"400 to 700 nm": 12, "700 to 1350 nm": 4.9}, "mean_interband_ε2_from_800_to_2500_nm": 35}, "ground_state": {"method": "r²SCAN", "program": "dft", "energy_above_hull_meV_per_atom": 19, "magnetic_order": "none"}, "notes_on_the_results": {"notes": ["The free electrons' plasma energy is 2.82 eV (2.8 along a, 3.3 along b and 2.3 along c). The plasmon is given for light polarised along b, where the crystal conducts best. That polarisation's ε₁ first rises through zero at 0.94 eV, but with an ε₂ of 22 that is too damped to count as a plasmon. The lowest zero that is sharp, or has little loss, is the plasmon at 22.64 eV.", "For light polarised along b, the ε₂ of the transitions between bands is already over 1 at 0.3 eV, the lowest energy that is looked at, so no onset is given. A clear window, in which it stays under 1 just above the plasmon, is looked for only where the plasmon lies under 5 eV.", "At 633 nm, depending on the polarisation, it reflects 55% along a, 53% along b and 49% along c, a contrast of 6 points.", "The absorption of a small sphere of it in water has no strong, clear peak between 0.5 and 5 eV, but rises to 43 μm² per μm³ by 5 eV. The sphere's plasmon needs ε₁ near −3.5 and a small ε₂.", "From 5.76 eV to 6.47 eV, ε₁ is negative for one polarisation and positive for another, and that is the widest of several such stretches. But to count as hyperbolic it has to be larger in size than ε₂ in both, and no such range is 0.05 eV wide. Within that stretch it comes nearest at 5.92 eV, where ε is 0.77 + 9.1i along a, −1.0 + 9.2i along b and −1.1 + 8.8i along c.", "The remaining notes are on the crystal's structure and ground state.", "Learned potentials relaxed some other structures of this formula and put them higher, and DFT didn't calculate them, so one may still be lower."]}, "run_times": {"this_property": ["r²SCAN single point with independent-particle optics (20 atoms, 256 k-points, 143 empty bands): 17 min on 16 vCPUs (AMD EPYC)."]}}